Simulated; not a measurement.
{"formula": "CaMoO3(SeO3)", "space_group": "P-1", "property": "electric field gradients and quadrupole couplings", "method": {"name": "r²SCAN", "program": "dft", "known_error": "In our tests on 74 crystals, 83 quadrupole couplings of various elements lay typically 10% from the measured ones, and within 25% four times in five, though small ones can be far off."}, "notes": ["The gradients are for atoms at rest. Vzz is the tensor's principal value of largest size. A coupling is the size of eQVzz/h, for the isotope's tabulated quadrupole moment Q (Stone, IAEA, INDC(NDS)-0833, 2021). A site's number counts its element's sites in the structure's order.", "The remaining notes are on the crystal's structure and ground state.", "The gap in r²SCAN is typically 20 to 30% too narrow, by our tests."], "caution": "Some of these results are doubtful; see the notes after them.", "structure": {"cell": {"a": 6.659, "b": 7.121, "c": 10.443, "alpha": 80.35, "beta": 77.92, "gamma": 89.06}, "sites": [["Ca", "2i", 0.1551, 0.2126, 0.1616], ["Ca", "2i", 0.2549, 0.359, 0.4905], ["Mo", "2i", 0.324, 0.0394, 0.8016], ["Mo", "2i", 0.3358, 0.536, 0.8024], ["Se", "2i", 0.1347, 0.6913, 0.2122], ["Se", "2i", 0.2194, 0.8581, 0.5203], ["O", "2i", -0.0001, 0.8962, 0.1954], ["O", "2i", 0.0095, 0.4778, 0.8304], ["O", "2i", 0.025, 0.1841, 0.394], ["O", "2i", 0.0814, 0.6218, 0.3791], ["O", "2i", 0.2174, 0.7814, 0.8283], ["O", "2i", 0.2792, 0.072, 0.9641], ["O", "2i", 0.3024, 0.0335, 0.5959], ["O", "2i", 0.3262, 0.4357, 0.9637], ["O", "2i", 0.3401, 0.6527, 0.5809], ["O", "2i", 0.3578, 0.3116, 0.7232], ["O", "2i", 0.4061, 0.3854, 0.2494], ["O", "2i", 0.4192, 0.0152, 0.2292]], "relaxed_in": "r²SCAN", "starting_structure": "a guess, made by putting other elements into another crystal's structure, and relaxing or resizing it with learned potentials"}, "values": {"sites": {"Ca1": {"Vzz_1e21_V_per_m2": 1.55, "asymmetry": 0.63, "isotope": "43Ca", "quadrupole_coupling_size_MHz": 1.53, "highest_NQR_line_MHz": 0.314}, "Ca2": {"Vzz_1e21_V_per_m2": -1.01, "asymmetry": 0.13, "isotope": "43Ca", "quadrupole_coupling_size_MHz": 0.995, "highest_NQR_line_MHz": 0.213}, "Mo1": {"Vzz_1e21_V_per_m2": -4.95, "asymmetry": 0.18, "isotope": "95Mo", "quadrupole_coupling_size_MHz": 2.63, "highest_NQR_line_MHz": 0.785}, "Mo2": {"Vzz_1e21_V_per_m2": 6.43, "asymmetry": 0.5, "isotope": "95Mo", "quadrupole_coupling_size_MHz": 3.42, "highest_NQR_line_MHz": 0.981}, "Se1": {"Vzz_1e21_V_per_m2": -37.4, "asymmetry": 0.15}, "Se2": {"Vzz_1e21_V_per_m2": -37.5, "asymmetry": 0.14}, "O1": {"Vzz_1e21_V_per_m2": 14.3, "asymmetry": 0.31, "Vzz_axis": "towards a neighbouring Se", "isotope": "17O", "quadrupole_coupling_size_MHz": 8.82, "highest_NQR_line_MHz": 2.6}, "O2": {"Vzz_1e21_V_per_m2": 14.0, "asymmetry": 0.24, "Vzz_axis": "towards a neighbouring Se", "isotope": "17O", "quadrupole_coupling_size_MHz": 8.66, "highest_NQR_line_MHz": 2.57}, "O3": {"Vzz_1e21_V_per_m2": 14.4, "asymmetry": 0.08, "Vzz_axis": "towards a neighbouring Se", "isotope": "17O", "quadrupole_coupling_size_MHz": 8.9, "highest_NQR_line_MHz": 2.67}, "O4": {"Vzz_1e21_V_per_m2": 13.8, "asymmetry": 0.1, "Vzz_axis": "towards a neighbouring Se", "isotope": "17O", "quadrupole_coupling_size_MHz": 8.55, "highest_NQR_line_MHz": 2.56}, "O5": {"Vzz_1e21_V_per_m2": 5.47, "asymmetry": 0.22, "Vzz_axis": "along b", "isotope": "17O", "quadrupole_coupling_size_MHz": 3.39, "highest_NQR_line_MHz": 1.01}, "O6": {"Vzz_1e21_V_per_m2": 4.23, "asymmetry": 0.45, "Vzz_axis": "at 87° to its shortest bond (to Mo)", "isotope": "17O", "quadrupole_coupling_size_MHz": 2.62, "highest_NQR_line_MHz": 0.758}, "O7": {"Vzz_1e21_V_per_m2": 13.5, "asymmetry": 0.27, "Vzz_axis": "towards a neighbouring Se", "isotope": "17O", "quadrupole_coupling_size_MHz": 8.38, "highest_NQR_line_MHz": 2.48}, "O8": {"Vzz_1e21_V_per_m2": 2.55, "asymmetry": 0.2, "Vzz_axis": "at 89° to its shortest bond (to Mo)", "isotope": "17O", "quadrupole_coupling_size_MHz": 1.58, "highest_NQR_line_MHz": 0.47}, "O9": {"Vzz_1e21_V_per_m2": 13.1, "asymmetry": 0.2, "Vzz_axis": "towards a neighbouring Se", "isotope": "17O", "quadrupole_coupling_size_MHz": 8.13, "highest_NQR_line_MHz": 2.42}, "O10": {"Vzz_1e21_V_per_m2": 5.09, "asymmetry": 0.23, "Vzz_axis": "along b", "isotope": "17O", "quadrupole_coupling_size_MHz": 3.15, "highest_NQR_line_MHz": 0.935}, "O11": {"Vzz_1e21_V_per_m2": 2.98, "asymmetry": 0.9, "Vzz_axis": "at 86° to its shortest bond (to Mo)", "isotope": "17O", "quadrupole_coupling_size_MHz": 1.85, "highest_NQR_line_MHz": 0.496}, "O12": {"Vzz_1e21_V_per_m2": 4.21, "asymmetry": 0.36, "Vzz_axis": "at 89° to its shortest bond (to Mo)", "isotope": "17O", "quadrupole_coupling_size_MHz": 2.61, "highest_NQR_line_MHz": 0.764}}}, "ground_state": {"method": "r²SCAN", "program": "dft", "energy_above_hull_meV_per_atom": 0, "magnetic_order": "none"}, "notes_on_the_results": {"notes": ["By Löwdin's projections, O1's p orbital along the axis of Vzz holds 1.41 electrons, and the two across it 1.79 each on average; O2's p orbital along the axis of Vzz holds 1.41 electrons, and the two across it 1.79 each on average; O3's p orbital along the axis of Vzz holds 1.40 electrons, and the two across it 1.79 each on average. These counts move charge from anions to cations, so they compare only between sites with like neighbours, and to about 0.03 electron. In our tests such counts followed large changes of a gradient, but not always those of about 10%.", "Where the asymmetry is near 1, Vzz's sign and axis say little."]}, "run_times": {"this_property": ["r²SCAN single point with electric field gradients (36 atoms, 90 k-points): 27 s on 16 vCPUs (AMD EPYC).", "r²SCAN single point (36 atoms, 90 k-points): 45 s on 16 vCPUs (AMD EPYC).", "Together these used 19 vCPU-minutes."]}}